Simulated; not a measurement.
{"formula": "CaTiRh", "space_group": "P4/nmm", "property": "optical response and colour of a metal", "method": {"name": "r²SCAN", "program": "dft", "known_error": "In our tests on 21 metals, its reflectance near 633 nm missed the measured one by 4 percentage points in the median, but by 19 to 28 in copper, TiN and AuAl₂, and in an earlier test by 38 in VN."}, "notes": ["The spectrum is that of independent particles, without local fields or spin–orbit coupling. The free electrons' damping isn't calculated, but taken as 0.1 eV. The transitions between bands are smeared by 0.1 eV, and their lifetimes, which would smooth peaks and dips, are left out.", "A reflectance is a flat surface's at normal incidence, and the colour is that of its mirror reflection in daylight. They and ε are means over polarisations. The film is free-standing and has that mean ε, and the sunlight is AM1.5G. The sphere is far smaller than the wavelength, and a value for a range is a mean over photon energy. The dip is the lowest clear local minimum from 390 to 750 nm, and its place is only rough.", "The lowest plasmon is taken as the first energy at which ε₁ rises through zero with an ε₂ under 2, or under 5 if that zero is sharp. The strongest peak of energy loss can lie far higher. Over 8 eV ε₁ often grazes zero, so the plasmon can be many eV wide, and another zero could have counted. Its energy hasn't been tested against measurement."], "structure": {"origin_choice": 2, "cell": {"a": 4.283, "c": 7.281}, "sites": [["Ca", "2c", 0.25, 0.25, 0.3529], ["Ti", "2a", 0.75, 0.25, 0], ["Rh", "2c", 0.25, 0.25, 0.8202]], "relaxed_in": "r²SCAN", "starting_structure": "a calculated one from the Alexandria database"}, "values": {"unscreened_plasma_energy_of_free_electrons_eV": 2.87, "least_unscreened_plasma_energy_over_polarisations_eV": 1.8, "polarisation_of_plasmon_and_onset": "across c", "lowest_plasmon_eV": 11.23, "interband_onset_eV": null, "reflectance_percent": {"450 nm": 46, "550 nm": 38, "633 nm": 47, "650 nm": 51}, "permittivity_at_633_nm": {"ε1": -1.0, "ε2": 11}, "dip_in_reflectance": {"wavelength_nm": 580, "reflectance_percent": 34}, "interband_ε2": {"0.5 eV": 24, "0.75 eV": 16, "1 eV": 23, "1.25 eV": 27, "1.5 eV": 22, "2 eV": 10, "3 eV": 11, "5 eV": 11}, "plasmonic_quality_−ε1/ε2_at_633_nm": 0.09, "colour_CIELAB": {"L*": 69, "a*": 2, "b*": -7, "C*": 8}, "sunlight_absorbed_by_an_opaque_piece_percent": 50, "daylight_through_a_10_nm_film_percent": 37, "width_of_hyperbolic_range_eV": 0.0, "absorption_of_a_small_sphere_in_water_um2_per_um3": {"400 to 700 nm": 17, "700 to 1350 nm": 5.5}, "mean_interband_ε2_from_800_to_2500_nm": 22}, "ground_state": {"method": "r²SCAN", "program": "dft", "energy_above_hull_meV_per_atom": 37, "magnetic_order": "none"}, "notes_on_the_results": {"notes": ["The free electrons' plasma energy is 2.87 eV (3.3 across c and 1.8 along c). The plasmon is given for light polarised across c, where the crystal conducts best. That polarisation's ε₁ first rises through zero at 0.77 eV, but with an ε₂ of 17 that is too damped to count as a plasmon. The lowest zero that is sharp, or has little loss, is the plasmon at 11.23 eV.", "Up to 8 eV, the mean ε₂ of the transitions between bands has local peaks of 27 at 1.2 eV, 18 at 2.6 eV, 15 at 3.7 eV and 11 at 4.9 eV. For light polarised across c, the ε₂ of the transitions between bands is already over 1 at 0.3 eV, the lowest energy that is looked at, so no onset is given. A clear window, in which it stays under 1 just above the plasmon, is looked for only where the plasmon lies under 5 eV.", "At 633 nm, by axis, ε is −2.2 + 9.0i across c and 1.4 + 16i along c.", "Between 0.5 and 5 eV, a small sphere of it in water absorbs with its most prominent peak at 2.00 eV, where its cross-section for each volume is 21 μm² per μm³ and ε is −0.95 + 7.8i for the polarisation that absorbs most. By 5 eV that cross-section has risen further, to 49. The sphere's plasmon needs ε₁ near −3.5 and a small ε₂.", "From 1.39 eV to 2.02 eV, ε₁ is negative for one polarisation and positive for another, and that is the widest of several such stretches. But to count as hyperbolic it has to be larger in size than ε₂ in both, and no such range is 0.05 eV wide. Within that stretch it comes nearest at 1.75 eV, where ε is −4.0 + 16i across c and 5.8 + 23i along c."]}, "run_times": {"this_property": ["r²SCAN single point with independent-particle optics (6 atoms, 400 k-points, 100-point k-mesh for the optics, 109 bands, k·p interpolation between the k-points): 52 s on 4 vCPUs (AMD EPYC)."]}}